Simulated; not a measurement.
{"formula": "Fe0.5Co0.5Sn2", "space_group": "I4/mcm", "property": "random alloy", "of": {"alloy": "Fe1-xCoxSn2", "x": 0.5}, "method": {"name": "r²SCAN on a special quasirandom cell of 48 atoms, at 0 K and without the entropy of mixing", "program": "Our DFT code, and icet 4.0 for the arrangement", "known_error": "We have no test on such alloys, and in our tests on eight alloys of two metals, the mixing energy missed the measured or fitted one by 17 meV per atom on average, and by 48 in Cu–Au."}, "notes": ["In our tests on metals, r²SCAN made strong magnets' moments 14% too large on average, and gave moments to many that have no magnetic order, which can also shift a mixing energy.", "The distances are means over each shared site's 10 nearest atoms.", "r²SCAN puts the magnetic metals Cr, Fe and Co too low in energy beside many of their compounds, so one that has been made can seem unstable, most of all where that element is among its competing phases. In our tests, the formation energies of CoSb, Co₂P, Zr₂Co, HfCo₂, FeGe, FeSi and Cr₃Si lay about 0.1 to 0.2 eV per atom above measured ones, but those of Pt's alloys with Cr or Fe (CrPt₃, FePt, FePt₃ and Fe₃Pt) lay about as far below. r²SCAN puts grey tin, the reference for Sn, about 0.1 eV per atom too far below white tin, the metal (against the real difference in Mehl et al., arXiv:2010.07168). So a metal's formation energy can be about 0.1 eV too high for each Sn atom, as our fit to measured intermetallics also finds, with a wide scatter. That changes its energy above the hull only where elemental Sn is a competing phase."], "values": {"mixing_energy_meV_per_atom": 13.6, "interaction_parameter_eV_per_shared_site": 0.163, "formation_energy_eV_per_atom": 0.132, "net_spin_moment_μB_per_atom": null, "mean_sizes_of_spin_moments_in_atomic_spheres_μB": {"Co": 0.74, "Fe": 2.47}, "density_g_per_cm3": 8.69, "volume_Å3_per_atom": 18.77, "volume_above_vegards_law_percent": 0.5, "mean_nearest_neighbour_distances_Å": {"Fe–Fe": 2.5, "Fe–Co": 2.71, "Fe–Sn": 2.79, "Co–Co": 2.8, "Co–Sn": 2.75}}, "structure": {"cell": {"a": 6.475, "c": 5.372}, "sites": [[{"Fe": 0.5, "Co": 0.5}, "4a", 0, 0, 0.25], ["Sn", "8h", 0.1638, 0.6638, 0]], "relaxed_in": "r²SCAN", "starting_structure": "one between the relaxed FeSn2 and CoSn2, both begun in the structure of FeSn2, which is a measured one from the Crystallography Open Database"}, "ground_state": {"method": "r²SCAN", "program": "our DFT code", "energy_above_hull_meV_per_atom": 205}, "repeats": [{"of": "a random alloy's supercell", "report": ["Where the record gives no value, any figure that this repeat has for it isn't a value either.", "VASP and our DFT code each calculated the alloy's cell and its end members' again in r²SCAN, with the atoms held. The cell had fewer k-points than for its values, whose error the two codes share.", "VASP's mixing energy is 0.3 meV per atom lower, and its forces on the cell differ by up to 0.01 eV/Å.", "The cell's net moment is 3.0 μB in VASP, and 3.0 in our DFT code."], "run_times": {"this_calculation": ["Our DFT code, r²SCAN single point, 2 runs (spin-polarised): 6 s (12 atoms, 384 k-points) and 8.9 min (48 atoms, 4×4×4 k-mesh) on 16 vCPUs."]}}], "notes_on_the_results": {"notes": ["Among measured and predicted phases the hull is of Sn and FeCo (Pm-3m), and lies 191 meV per atom below the end members in this structure, from which the mixing energy is taken.", "The mixing energy takes the end members on the cell's own k-points, and would be 13.7 meV per atom with them on their usual meshes. In our tests on small cells of metals, the k-points left errors of up to 4 meV per atom in the mixing energy.", "The cell's spins were started in the antiferromagnetic order that was found for FeSn2. No other start was tried, so a lower state may exist, and a real alloy's spins may be disordered. The mixing energy is taken from each end member's own lowest state, which for CoSn2 is antiferromagnetic.", "Of its spins, 2 of the 8 on Co ended reversed.", "The cell's net moment of 0.06 μB per atom doesn't count as a value, since it depends on how this one arrangement shares the atoms between the two directions of spin.", "The structure is the supercell's average, in FeSn2's symmetry, and the atoms lie up to 0.11 Å from its sites. A learned potential took the relaxation's first steps, and DFT finished it.", "The formation energy is relative to ferromagnetic fcc Co (lower in r²SCAN than its usual form), ferromagnetic bcc Fe and grey Sn.", "Another structure of this formula, one from the Materials Project in space group I422, lies 11 meV per atom above the crystal."]}, "run_times": {"this_property": ["Our DFT code, r²SCAN single point, 13 runs: from 6 s (6 atoms, 360 k-points, light settings) to 49 s (6 atoms, 768 k-points, spin-polarised) on 4 vCPUs, summing to 4.4 min.", "Our DFT code, r²SCAN single point, 2 runs (24 atoms, 128 k-points, spin-polarised, light settings): 12 to 18 s each on 16 vCPUs (AMD EPYC).", "Our DFT code, r²SCAN relaxation, 2 runs (spin-polarised, 5 steps): 45 s (12 atoms, 160 k-points) and 47 s (6 atoms, 7×7×7 k-mesh) on 4 vCPUs.", "Our DFT code, r²SCAN relaxation, 2 runs (spin-polarised, 5 steps): 17 s (12 atoms, 160 k-points) and 29 s (24 atoms, 96 k-points) on 16 vCPUs (Intel Xeon).", "Our DFT code, r²SCAN single point with band energies (12 atoms, 384 k-points, bands at 118 k-points, spin-polarised): 3 s on one H100 GPU.", "Our DFT code, r²SCAN single point with density of states (12 atoms, 108 k-points, 864-point k-mesh for the density of states, spin-polarised): 2.4 min on 4 vCPUs (AMD EPYC 7R43).", "Our DFT code, r²SCAN+SOC single point with density of states (12 atoms, 108 k-points, 864-point k-mesh for the density of states): 15 s on one H100 GPU.", "The learned potential PET-OMat, first guess at the structure, which DFT may not use (6 atoms): 9 s on 4 vCPUs (AMD EPYC).", "Our DFT code, r²SCAN single point, 8 runs: from 7 s (6 atoms, 8×8×8 k-mesh, light settings) to 29 s (12 atoms, 256 k-points, spin-polarised, light settings) on 4 vCPUs (Intel Xeon), summing to 2.1 min.", "Our DFT code, r²SCAN single point, 7 runs (spin-polarised): from 6 s (12 atoms, 384 k-points) to 10 min (48 atoms, 5×5×5 k-mesh) on 16 vCPUs, summing to 11 min.", "Our DFT code, r²SCAN relaxation, 2 runs (6 atoms, 7×7×7 k-mesh): 10 s (4 steps) and 12 s (5 steps) on 4 vCPUs (Intel Xeon).", "Our DFT code, r²SCAN relaxation, 3 runs: from 7 s (6 atoms, 768 k-points, 4 steps) to 8.9 min (48 atoms, 4×4×4 k-mesh, spin-polarised, 5 steps) on 16 vCPUs, summing to 9.2 min.", "Our DFT code, r²SCAN single point with band energies (12 atoms, 384 k-points, bands at 123 k-points, spin-polarised): 11 s on 16 vCPUs (AMD EPYC).", "The learned potential PET-OMat, relaxations of the shaken end members, with the choice of their supercell (48 atoms): 16 s on 4 vCPUs (AMD EPYC).", "icet and the learned potential PET-OMat, search for a special quasirandom structure, and its relaxation to start DFT from (48 atoms): 21 s on 4 vCPUs (AMD EPYC).", "Together these used 6.7 vCPU-hours and 19 s of an H100.", "Of these, the runs added for a random alloy's supercell (methods run: r²SCAN, a learned potential) used 6.5 vCPU-hours and 3 s of an H100.", "A calculation may also rest on runs that weren't added for it.", "Its runs, timed or not, include those on its pure end members."]}}